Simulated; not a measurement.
{"formula": "Cr2Ni9Pd", "space_group": "P4/mmm", "property": "orbital make-up of the electronic states", "method": {"name": "r²SCAN, with Löwdin's projections of the states", "program": "our DFT code", "known_error": "In our tests on 61 crystals, our DFT code and VASP agreed within 0.05 eV on a centre and 1 point on a share nine times in ten, but another choice of orbitals often changes a share by 10 to 60% of itself, and typically moves a centre by 0.1 eV, or by 0.3 for an early metal's d and 0.7 for a metal's p."}, "notes": ["Our DFT code projects the states on free atoms' orbitals, made orthogonal by Löwdin's method, and our own script averages over energy, so counts and shares are approximate.", "A shell's centre is the mean energy of the middle 80% of its filled states, over all its element's atoms, and its marks are the means around their 10% and 90% points. Its count includes its share of the bonds, so a formally empty shell has one too.", "Energies are from the Fermi level, and states are counted down to −12 eV, or −17 for Cr 3d. A shell may have gaps between its marks, so its centre is a mean and needn't be a level. Weight in a distant band can pull a mark far out, and the centre too.", "Densities of states are of both spins, and are converged to about 5%, except beside narrow peaks and in dips. Those at the Fermi level are averaged over about 0.1 eV, so beside a steep edge they take in its tail.", "The rest of the states lies in shells that aren't named, such as most elements' outer s, or in no orbital, as between the atoms. Most metals' empty p shells aren't projected on, so their neighbours' counts and shares take in part of that weight.", "The remaining notes are on the crystal's structure and ground state.", "r²SCAN puts the magnetic metals Cr, Fe and Co too low in energy beside many of their compounds, so one that has been made can seem unstable, most of all where that element is among its competing phases.", "r²SCAN can give a metal moments that are too large, or that the real one lacks, and can choose the wrong order."], "caution": "The crystal's structure or ground state is in some doubt; see the notes after the results.", "structure": {"cell": {"a": 3.562, "c": 10.704}, "sites": [["Cr", "2g", 0, 0, 0.3352], ["Ni", "1c", 0.5, 0.5, 0], ["Ni", "2e", 0, 0.5, 0.5], ["Ni", "2h", 0.5, 0.5, 0.3362], ["Ni", "4i", 0, 0.5, 0.172], ["Pd", "1a", 0, 0, 0]], "relaxed_in": "r²SCAN", "starting_structure": "a calculated one from the Alexandria database"}, "values": {"filled_shells": {"Cr 3d": {"electrons_per_atom": 5.1, "centre_eV": -2.43, "lower_mark_eV": -4.7, "upper_mark_eV": -0.4}, "Ni 3d": {"electrons_per_atom": 8.8, "centre_eV": -2.18, "lower_mark_eV": -4.1, "upper_mark_eV": -0.7}, "Pd 4d": {"electrons_per_atom": 9.3, "centre_eV": -3.66, "lower_mark_eV": -5.4, "upper_mark_eV": -1.0}}, "states_at_the_fermi_level_per_eV_per_atom": 1.01, "mean_states_per_eV_per_atom_in_ranges_from_the_fermi_level": {"−1.5 to 0 eV": 1.71, "−0.3 to 0 eV": 1.0, "0 to 0.3 eV": 1.13, "0 to 1.5 eV": 0.69}, "shares_at_the_fermi_level_percent": {"Ni 3d": 71, "Cr 3d": 17, "Pd 4d": 4, "the rest": 7}, "states_at_the_fermi_level_per_eV_per_atom_of_its_element": {"Cr 3d": 1.06, "Ni 3d": 0.96, "Pd 4d": 0.48}}, "ground_state": {"method": "r²SCAN", "program": "our DFT code", "energy_above_hull_meV_per_atom": 65, "magnetic_order": "ferrimagnetic", "kind_of_order_is_decided_in_this_method": false}, "notes_on_the_results": {"notes": ["Within 1.5 eV of the Fermi level the density of states, per eV and atom and averaged over about 0.1 eV, is highest (2.47) at the lower end of that range. Within 1.5 eV of the Fermi level it is lowest (0.42) at +1.30 eV.", "The remaining notes are on the crystal's structure and ground state.", "The magnetic order is undecided, since the lowest states are too close to rank with confidence.", "In its magnetic order, a distortion shifts atoms by up to 0.04 Å, which is averaged out in the structure that is given."]}, "run_times": {"this_property": ["Our DFT code, r²SCAN single point with density of states (24 atoms, 196 k-points, 1,014-point k-mesh for the density of states, spin-polarised): 5.2 min on 16 vCPUs (Intel Xeon)."]}}